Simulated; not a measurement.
{"title": "The resistivity that dilute Ir adds to Au", "method": "Plane-wave PAW DFT in our DFT code, at 570 eV with a Fermi–Dirac smearing of 0.1 eV. In a small cell of 64 sites, r²SCAN relaxed each defect from one or more shaken starts with no symmetry, and the lowest end was searched for lower electronic and magnetic states in each functional but LAK, which is run without spin, and only where r²SCAN finds no moment. A moment that gains under 0.01 eV is dropped. That form, and up to two within 0.2 eV of it, were then relaxed with their symmetry held in a large cell of 216 sites at the crystal's own lattice, which chose between them. The resistivity is that of a lone defect in the infinite metal, to all orders in the large cell's self-consistent potential (on 4×4×4 k-points), and is averaged over its equivalent sites and orientations. One at.% is one defect for each 100 of the crystal's atoms. PBEsol, RPBE and LAK take the same structure, scaled to their own volume of the crystal. It's the cold, dilute limit, with no phonons, clusters or Kondo effect, and with no spin–orbit coupling unless that is named.", "our tests": "In our r²SCAN tests on about ten symmetric defects in six good metals, a denser mesh or a smearing of 0.04 eV changed the resistivity by at most 2%, and a cell of half the size by at most 4% (or 5% for one very weak scatterer). On 28 impurities' places, about twice as many fresh starts of the same kinds found nothing lower by more than about 0.01 eV, but other kinds of start often did. The functionals' spread is no bound on the error. Where H, B, C, N, O, F, P, S, Cl or Ar stands for a host atom, it was also searched from farther off that site. That found a lower form or pair at about one site in five, as their records say. Other guests had that search only in a few roomy hosts. About 600 of the searched sites also had a wider search in VASP, which led to a still lower form or pair at about 4% of them, so some of the rest probably have one too.", "lab check": "This method passed its lab check on elemental metals. The main method differed from the measured residual resistivities of 67 solutes and vacancies, in 12 elemental metals, by 30% on average, where our limit for passing is 35%. The 6 vacancies were off by a factor of 1.6 on average (5 too high), and the 12 solutes in cobalt by a factor of 1.6 on average (11 too low). The worst was a magnetic solute, too low by a factor of 4.9 in r²SCAN, but within a quarter in three other functionals. The main method differed from 6 less certain values, among them Ru's only two, by a factor of 2.3 on average. We found no measurement for Rh, Ir or a compound.", "host": {"formula": "Au", "structure": "fcc", "space group": "Fm-3m (225)", "a, b and c in r²SCAN, Å": [4.124, 4.124, 4.124]}, "defects": [{"defect": "Ir on the Au site", "the added resistivity in the dilute limit, in µΩ·cm per at.%, as a mean over directions": {"r²SCAN": 3.94, "PBEsol": 3.97, "RPBE": 4.06, "LAK": 3.86}, "the methods' range, as % of their mean": 5, "that resistivity from the small cell, in r²SCAN": {"relaxed": 3.91, "with the host's atoms left on their sites": 3.95, "relaxed, with spin–orbit coupling": 4.79}, "the relaxed defect, in r²SCAN": {"nearest atoms' distances from it, Å (and those of their sites in the perfect crystal)": ["12 Au at 2.88 (2.92)"], "largest move of a host atom, Å": 0.04, "swelling of the crystal at a fixed number of sites, Å³, from the stress": -4.0, "Bader charge, e": 0.0}, "search": {"starts": 1}, "doubts": ["Some of these results are doubtful; see the notes after them."], "notes_on_the_results": {"doubts": ["Spin–orbit coupling, which these values lack, raises the small cell's by 23%."]}}], "series": ["The resistivity of Ir in place of an atom in conductors for wiring", "The resistivity of foreign atoms on the Au site of Au"], "structures, in r²SCAN": {"crystal": {"primitive vectors, Å": [[0.0, 2.0622, 2.0622], [2.0622, 0.0, 2.0622], [2.0622, 2.0622, 0.0]], "atoms, Å": ["Au 0 0 0"], "supercell, in primitive vectors": [[6, 0, 0], [0, 6, 0], [0, 0, 6]]}, "Ir on the Au site": {"place in the crystal, Å": [0.0, 0.0, 0.0], "nearest atoms, from there": ["Ir 0 0 0", "Au 2.033 2.033 0", "Au -2.033 -2.033 0", "Au 2.033 0 2.033", "Au 0 -2.033 2.033", "Au -2.033 0 -2.033", "Au 0 2.033 -2.033", "Au 0 2.033 2.033", "Au -2.033 0 2.033", "Au -2.033 2.033 0", "Au 0 -2.033 -2.033", "Au 2.033 0 -2.033", "Au 2.033 -2.033 0", "Au 0 0 4.152", "Au 0 4.152 0", "Au -4.152 0 0", "Au 4.152 0 0", "Au 0 -4.152 0", "Au 0 0 -4.152"]}}, "run_times": ["r²SCAN relaxation of the perfect crystal in our DFT code (1 atoms): 6 s on 8 vCPUs (AMD EPYC).", "r²SCAN relaxations from several starts, without symmetry, in our DFT code (64 atoms): 938 s on 16 vCPUs (Intel Xeon 6975P-C).", "r²SCAN search for lower electronic states in our DFT code (64 atoms): 947 s on 16 vCPUs (Intel Xeon 6975P-C).", "PBEsol stresses of the perfect crystal, for its volume, in our DFT code (1 atoms): 8 s on 8 vCPUs (AMD EPYC).", "PBEsol search for lower electronic states in our DFT code (64 atoms): 159 s on 16 vCPUs (AMD EPYC).", "RPBE stresses of the perfect crystal, for its volume, in our DFT code (1 atoms): 7 s on 8 vCPUs (AMD EPYC).", "RPBE search for lower electronic states in our DFT code (64 atoms): 227 s on 16 vCPUs (Intel Xeon).", "r²SCAN relaxation in our DFT code (216 atoms): 290 s on 16 vCPUs (AMD EPYC 9755).", "r²SCAN residual resistivity in our DFT code, in which at least one calculation stopped for want of memory: 595 s on 16 vCPUs (Intel Xeon 6975P-C).", "r²SCAN residual resistivity in our DFT code (216 atoms): 36 s on one H100.", "PBEsol residual resistivity in our DFT code, in which at least one calculation stopped for want of memory: 257 s on 16 vCPUs (AMD EPYC 9R45).", "PBEsol residual resistivity in our DFT code (216 atoms): 23 s on one H100.", "RPBE residual resistivity in our DFT code, in which at least one calculation stopped for want of memory: 380 s on 16 vCPUs (Intel Xeon 6975P-C).", "RPBE residual resistivity in our DFT code (216 atoms): 25 s on one H100.", "LAK stresses of the perfect crystal, for its volume, in our DFT code (1 atoms): 8 s on 8 vCPUs (AMD EPYC).", "LAK residual resistivity in our DFT code, in which at least one calculation stopped for want of memory: 414 s on 16 vCPUs (AMD EPYC 9755).", "LAK residual resistivity in our DFT code (216 atoms): 31 s on one H100.", "r²SCAN residual resistivity in our DFT code, 2 runs (64 atoms): 77 to 110 s each on 16 vCPUs (AMD EPYC 9755, Intel Xeon).", "r²SCAN+SOC residual resistivity in our DFT code (64 atoms): 441 s on 16 vCPUs (Intel Xeon).", "r²SCAN single point on the perfect supercell in our DFT code, 2 runs (64 to 216 atoms): 9 to 58 s each on 16 vCPUs (AMD EPYC).", "PBEsol single point on the perfect supercell in our DFT code (216 atoms): 45 s on 16 vCPUs (AMD EPYC).", "RPBE single point on the perfect supercell in our DFT code (216 atoms): 45 s on 16 vCPUs (AMD EPYC).", "r²SCAN stresses of the perfect crystal, for its volume, in our DFT code (1 atoms): 6 s on 8 vCPUs (AMD EPYC)."]}